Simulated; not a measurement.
{"formula": "Au3NbTe4", "space_group": "P-43m", "property": "piezoelectric response", "method": {"name": "r²SCAN+rVV10, from the Berry phases and stresses of strained cells, the Born charges and the vibrations at Γ, at 0 K, with the response to a field in r²SCAN", "program": "dft", "known_error": "In our tests of r²SCAN on three crystals like wurtzite, d₃₃ was 2 to 20% from the measured one, and a soft crystal's coefficients, or those whose electrons' and atoms' parts largely cancel, can be much further off."}, "notes": ["The coefficients are the independent ones of one domain, in Voigt's notation, with x along a and y in the plane of a and b. e is for a held strain, and d for a free crystal. Both change sign in the inverted crystal.", "The values leave out spin–orbit coupling.", "The remaining notes are on the crystal's structure and ground state.", "Without spin–orbit coupling, a narrow gap in r²SCAN+rVV10 of a compound of Sb, Te, Hg or Tl can be too wide as well as too narrow."], "structure": {"cell": {"a": 6.209}, "sites": [["Au", "3c", 0, 0.5, 0.5], ["Nb", "1b", 0.5, 0.5, 0.5], ["Te", "4e", 0.2462, 0.2462, 0.2462]], "relaxed_in": "r²SCAN+rVV10", "starting_structure": "a calculated one from the Alexandria database"}, "values": {"largest_longitudinal_e_C_per_m2": 0.19, "largest_longitudinal_d_pC_per_N": 5.4, "largest_shear_d_pC_per_N": 9.4, "size_of_hydrostatic_d_pC_per_N": 0.0, "largest_longitudinal_g_mV_m_per_N": 54.3, "largest_thickness_coupling_k2_percent": 0.6, "largest_shear_thickness_coupling_k2_percent": 1.5, "largest_clamped_film_e31f_C_per_m2": 0.19, "largest_harvesting_figure_GPa": 0.37, "e_C_per_m2": {"e14": -0.16}, "d_pC_per_N": {"d14": -9.4}, "elastic_constants_GPa": {"C11": 61.2, "C12": 19.7, "C44": 17.1}}, "ground_state": {"method": "r²SCAN+rVV10", "program": "dft", "energy_above_hull_meV_per_atom": 1, "magnetic_order": "none"}, "notes_on_the_results": {"notes": ["The longitudinal e is largest in size along [111], at −0.19 C/m². Of that, +0.06 comes from the electrons with the atoms held, and −0.25 from the atoms' shifts, to which the vibration at 66 cm⁻¹ (68% Au and 30% Te, by kinetic energy) gives −0.18.", "A plate's most nearly longitudinal thickness vibration has a coupling k² of up to 0.6%, with the plate's normal along [111]. Along it, the static permittivity with the cell held is 11.1, and the stiffness against stretching is 56 GPa. A shear thickness vibration's k² is up to 1.5%, with the normal along [110]. Its motion is along (x, y, z) = (0.00, 0.00, 1.00), with an e of 0.16 C/m² in size and a stiffness at zero field of 17.1 GPa. The static permittivity along that normal is 11.1.", "In a film that its substrate holds in the plane, the transverse coefficient e₃₁,f, which is the charge on its faces for a stretch in the plane, is up to 0.19 C/m² in size, with the film's normal along (x, y, z) = (0.41, 0.41, 0.81). With that normal, e₃₁,f is +0.19 C/m² for a stretch along (x, y, z) = (0.71, −0.71, 0.00), against +0.06 for one across that. Of the +0.19, −0.06 comes from the electrons with the atoms held, and +0.25 from the atoms' shifts, to which the vibration at 66 cm⁻¹ (68% Au and 30% Te, by kinetic energy) gives +0.19. The harvesting figure e₃₁,f²/ε is up to 0.37 GPa, with the normal along (x, y, z) = (0.42, 0.42, 0.81), where the film's relative permittivity is 11.2.", "In size, the largest longitudinal d is 5.4 pC/N, along [111]. The largest voltage coefficient g of a plate with electrodes on its faces, which is d over the free crystal's permittivity, both along its normal, is 54.3 mV m/N, along [111]. The largest shear coefficient of any cut is 9.4 pC/N in size, with the field along [001], and the shear in the plane normal to the field. The crystal isn't polar, so an equal pressure on all sides gives no polarisation."]}, "run_times": {"this_property": ["r²SCAN+rVV10 finite-difference Γ-point phonons with their ground state (8 atoms, 5×5×5 k-mesh): 28 s on 16 vCPUs (AMD EPYC).", "r²SCAN DFPT permittivity and Born charges with their ground state (8 atoms, 5×5×5 k-mesh, further k-points of its own for the field's response): 20 s on 16 vCPUs (AMD EPYC).", "r²SCAN+rVV10 single point with Berry-phase polarisation, 3 runs (8 atoms, 6×6×6 k-mesh): 14 to 30 s each on 4 vCPUs (AMD EPYC), summing to 72 s.", "Together these used 18 vCPU-minutes."]}}